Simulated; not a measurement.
{"formula": "Ti3Mn2Cu", "space_group": "P4/mmm", "property": "magnetic ordering temperature, exchange couplings and magnons", "method": {"name": "r²SCAN linear response, with a classical Monte Carlo", "program": "The DFT code and UppASD 6.0.2"}, "notes": ["The spins are turned slightly, with all the electrons free to relax, and the energy is mapped on E = −Σ J e·e over pairs of unit vectors, so a positive J favours parallel spins.", "The Curie–Weiss temperature is much rougher than an ordering temperature, and can have the wrong sign where couplings compete.", "A coupling's neighbours are the number of such pairs that an atom of its first site has, on average.", "An element's sites are numbered as they come in the structure.", "The remaining notes are on the crystal's structure and ground state.", "r²SCAN can give a metal moments that are too large, or that the real one lacks, and can choose the wrong order."], "caution": "Some of these results are doubtful; see the notes after them.", "structure": {"cell": {"a": 3.037, "c": 9.39}, "sites": [["Ti", "1a", 0, 0, 0], ["Ti", "2g", 0, 0, 0.3312], ["Mn", "2h", 0.5, 0.5, 0.1648], ["Cu", "1d", 0.5, 0.5, 0.5]], "relaxed_in": "r²SCAN", "starting_structure": "a calculated one from the Open Quantum Materials Database"}, "values": {"curie_temperature_K": 1180, "mean_field_temperature_K": 1550, "curie_weiss_temperature_K": 1550, "model_keeps_the_order": true, "magnon_bandwidth_meV": 481, "mean_spins_by_hirshfeld_partitioning_μB": {"Mn": 2.43}, "chief_couplings": [{"pair": "Mn–Mn", "distance_Å": 3.04, "neighbours": 4, "J_meV": 51.0}, {"pair": "Mn–Mn", "distance_Å": 3.1, "neighbours": 1, "J_meV": 50.7}, {"pair": "Mn–Mn", "distance_Å": 4.3, "neighbours": 4, "J_meV": 12.5}, {"pair": "Mn–Mn", "distance_Å": 4.34, "neighbours": 4, "J_meV": 8.7}, {"pair": "Mn–Mn", "distance_Å": 5.29, "neighbours": 4, "J_meV": 6.9}, {"pair": "Mn–Mn", "distance_Å": 6.07, "neighbours": 4, "J_meV": 5.2}, {"pair": "Mn–Mn", "distance_Å": 6.29, "neighbours": 1, "J_meV": 15.9}]}, "ground_state": {"method": "r²SCAN", "program": "dft", "energy_above_hull_meV_per_atom": 21, "magnetic_order": "ferrimagnetic"}, "notes_on_the_results": {"notes": ["In this calculation it is a metal. The moments on Ti1 (1.17 μB), Ti2 (0.85 μB) and Cu (0.12 μB) count as induced, and not as spins. Induced moments are by Hirshfeld's partitioning. The spins of Mn are given the atoms' own moments, by Hirshfeld's partitioning, since the DFT code's figure for the moment that turns with each is much smaller, or of the other sign. The magnons depend on that choice, and are rough.", "All of one atom's couplings add up to: Mn +401 meV. The model fades them out between 12 and 24 Å, and each sum is of the faded ones, though the chief couplings are given whole.", "In the model this order is stable against every small turn, so no spiral, canting or other order lies lower.", "The magnons are from linear spin-wave theory without anisotropy, and the stiffness D of ħω = Dq² is 1840 meV Å², the geometric mean of three principal values that run from 1100 to 2400. That is an exchange stiffness A of 16 pJ/m. The stiffness is for the crystal's own net moment, which is 0.38 times the sum of the model's spins. With the two so far apart, neither stiffness is given as a value. The higher magnons would be broadened by the electrons' spin flips.", "The response is on a k-mesh of 1,024 points, with a smearing of 0.1 eV.", "A metal's distant couplings converge slowly. In our test on 142 metals of up to 16 atoms, by the force theorem, a k-mesh 1.5 times as fine, with the couplings faded out by 36 Å, changed the mean-field temperature by a median 1%. It changed those stiffnesses and magnon speeds that we would give as values by a median 3%, and one in ten by over 14%, and it reversed the order's stability against small turns in 9 of the metals."]}, "run_times": {"this_property": ["r²SCAN single point (6 atoms, 243 k-points, spin-polarised, light settings): 9 s on 4 vCPUs (AMD EPYC).", "r²SCAN single point with exchange couplings (6 atoms, 1,024 k-points, spin-polarised): 11 min on 4 vCPUs (Intel Xeon).", "UppASD, classical Heisenberg Monte Carlo temperature scan with the model's ground state and spin waves (2 spins and 1,337 couplings per cell, supercells of some thousands of spins): 5.7 min on 4 vCPUs (AMD EPYC).", "Together these used 68 vCPU-minutes."]}}